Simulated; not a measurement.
{"formula": "MgTiN2", "space_group": "R-3m", "property": "Seebeck coefficient against doping and temperature", "of": {"carriers": "holes"}, "method": {"name": "Boltzmann equation at a constant relaxation time, on HSE06's bands with spin–orbit coupling, as our own script fitted them to its levels and r²SCAN's", "program": "The DFT code and BoltzTraP2 26.3.1", "known_error": "In our tests on 16 doped crystals with gaps under 1 eV in r²SCAN, it missed 66 measured coefficients by 20 μV/K in the median, and nine in ten by under 70."}, "notes": ["Each mass is that of one parabolic band with as many holes and the same conductivity or Seebeck coefficient.", "The values without an axis are for grains of all orientations side by side.", "While one sign of carrier conducts, the coefficient depends on how the relaxation time changes with energy, and not on its length. The second set of values has scattering in proportion to the density of states, which in doped crystals missed measurements by more, nearly always falling short, and sometimes had the wrong sign.", "Doping only moves the Fermi level in the static crystal's bands, which is crude at 10²¹ per cm³. Phonon drag and polarons are left out, and whether the crystal can be so doped or so heated isn't calculated."], "caution": "The crystal's structure or ground state is in some doubt; see the notes after the results.", "values": {"net_doping_per_cm3": [1e+18, 1e+19, 1e+20, 1e+21], "seebeck_coefficient_microvolt_per_K": {"300 K": [488, 295, 127, 51], "600 K": [592, 395, 208, 95], "900 K": [659, 466, 275, 132]}, "seebeck_coefficient_with_scattering_by_density_of_states_microvolt_per_K": {"300 K": [412, 226, 86, -8], "600 K": [519, 323, 142, 20], "900 K": [574, 380, 190, 53]}, "seebeck_coefficient_by_axis_microvolt_per_K": {"a": {"300 K": [489, 296, 127, 41], "600 K": [589, 392, 204, 85], "900 K": [652, 458, 267, 124]}, "c": {"300 K": [482, 289, 123, 104], "600 K": [624, 428, 253, 146], "900 K": [715, 529, 341, 172]}}, "conductivity_over_relaxation_time_1e18_per_ohm_m_s": {"300 K": [0.055, 0.55, 5.4, 38], "600 K": [0.052, 0.52, 5.0, 38], "900 K": [0.047, 0.46, 4.5, 38]}, "conductivity_over_relaxation_time_by_axis_1e18_per_ohm_m_s": {"a": {"300 K": [0.076, 0.75, 7.5, 48], "600 K": [0.071, 0.71, 6.9, 48], "900 K": [0.062, 0.62, 6.0, 47]}, "c": {"300 K": [0.014, 0.13, 1.3, 18], "600 K": [0.013, 0.13, 1.3, 19], "900 K": [0.015, 0.15, 1.6, 20]}}, "undoped_seebeck_coefficient_microvolt_per_K": {"600 K": -96, "900 K": -87}, "undoped_seebeck_coefficient_with_scattering_by_density_of_states_microvolt_per_K": {"600 K": 87, "900 K": -15}, "undoped_seebeck_coefficient_by_axis_microvolt_per_K": {"a": {"600 K": 61, "900 K": 10}, "c": {"600 K": -750, "900 K": -463}}, "undoped_conductivity_over_relaxation_time_1e18_per_ohm_m_s": {"600 K": 3.9e-05, "900 K": 0.0045}, "undoped_conductivity_over_relaxation_time_by_axis_1e18_per_ohm_m_s": {"a": {"600 K": 4.7e-05, "900 K": 0.0054}, "c": {"600 K": 2.2e-05, "900 K": 0.0028}}, "undoped_carriers_of_each_sign_per_cm3": {"600 K": 350000000000000.0, "900 K": 4.4e+16}, "fermi_level_below_the_valence_band_top_eV": {"300 K": [-0.07, -0.01, 0.08, 0.29], "600 K": [-0.21, -0.09, 0.05, 0.27], "900 K": [-0.38, -0.2, -0.01, 0.25]}, "conductivity_mass_in_electron_masses": {"300 K": [0.51, 0.52, 0.52, 0.74], "600 K": [0.55, 0.55, 0.56, 0.73], "900 K": [0.61, 0.61, 0.62, 0.75]}, "seebeck_mass_in_electron_masses": {"300 K": [0.96, 0.98, 1.0, 1.7], "600 K": [1.1, 1.1, 1.1, 1.7], "900 K": [1.2, 1.2, 1.3, 1.7]}, "highest_power_factor_over_relaxation_time_1e10_W_per_m_K2_s": {"300 K": 9.9, "600 K": 35, "900 K": 66}, "doping_at_that_power_factor_per_cm3": {"300 K": 1e+21, "600 K": 1e+21, "900 K": 1e+21}, "seebeck_coefficient_at_that_power_factor_microvolt_per_K": {"300 K": 51, "600 K": 95, "900 K": 132}, "with_a_coefficient_of_at_least_100_microvolt_per_K": {"highest_power_factor_over_relaxation_time_1e10_W_per_m_K2_s": {"300 K": 8.7, "600 K": 32}, "doping_at_that_power_factor_per_cm3": {"300 K": 1e+20, "600 K": 8e+20}, "seebeck_coefficient_at_that_power_factor_microvolt_per_K": {"300 K": 124, "600 K": 101}}, "gap_of_these_bands_eV": 1.27}, "structure": {"cell": {"a": 3.01, "c": 14.938}, "sites": [["Mg", "3a", 0, 0, 0], ["Ti", "3b", 0, 0, 0.5], ["N", "6c", 0, 0, 0.2431]], "relaxed_in": "r²SCAN", "starting_structure": "a calculated one from the Materials Project"}, "ground_state": {"method": "r²SCAN", "program": "dft", "energy_above_hull_meV_per_atom": 0, "magnetic_order": "none"}, "notes_on_the_results": {"notes": ["The bands are r²SCAN's, corrected by a fit to HSE06's own levels at 76 k-points. Near the edges the fit misses a point that is left out of it by about 2 meV, on average.", "The bands have a gap of 1.27 eV, against a gap of 0.63 eV in r²SCAN with spin–orbit coupling.", "Within 0.3 eV of their top, the valence bands have maxima at Γ (one valley) and at Γ (one valley, 0.02 eV lower).", "The sums count the calculated bands' states within 1.2 eV of the band edges, with BoltzTraP2's limit on the Fermi function's argument (fd._FD_XMAX) set to 60. For the second set, our script finds the mean squared velocity at each energy in bins of 0.005 meV, on up to eight randomly shifted k-meshes.", "BoltzTraP2 interpolated the bands from 338 k-points that symmetry leaves distinct, and misses further points near the edges by about 2 meV. As a check, the sums were repeated with those further points in the interpolation, with other random shifts. That changes the given tables of Seebeck coefficients and conductivities by 4% or less, with a coefficient's size taken as at least 86 μV/K and at most 500.", "The undoped values hang on the gap, and the coefficient above all on the assumption that electrons and holes have the same relaxation time. At 600 K the two sets disagree even in its sign, so the bands alone don't settle it. At 600 and 900 K they hold only for a perfect crystal, since a real one's defects can outnumber so few carriers. At 300 K so few carriers cross the gap that they aren't given.", "The highest power factor is sought among the dopings of 10¹⁷ to 10²¹ per cm³ that give the coefficient the carriers' own sign, and leave the Fermi level within 0.5 eV of the gap. At 300, 600 and 900 K it is still rising at one of those limits. At 300 and 600 K its coefficient is under 100 μV/K in size, so the carriers' own conduction of heat would leave a poor thermoelectric.", "The remaining notes are on the crystal's structure and ground state.", "Learned potentials relaxed some other structures of this formula and put them higher, and DFT didn't calculate them, so one may still be lower.", "At its size, the gap in r²SCAN is typically 20 to 40% too narrow, by our tests, and can be under half the real one."]}, "run_times": {"this_property": ["r²SCAN+SOC single point with band energies, 5 runs (4 atoms, 500 k-points): from 7 s (bands at 8 k-points) to 16 s (bands at 28 k-points) on 4 vCPUs, summing to 61 s.", "Gaussian-process model of a hybrid's correction to the bands, 3 runs: 1 s each on 4 vCPUs, summing to 3 s.", "HSE06+SOC single point with band energies, 2 runs (4 atoms, 196 k-points, light settings): 20 s (bands at 28 k-points) and 21 s (bands at 20 k-points) on 16 vCPUs (AMD EPYC).", "BoltzTraP2, band interpolation and Boltzmann transport, 2 runs (4 atoms, 4 bands): 11 s (338 irreducible k-points) and 15 s (378 irreducible k-points) on 4 vCPUs (AMD EPYC).", "BoltzTraP2, band interpolation and search for valleys (4 atoms, 4 bands, 338 irreducible k-points): 7 s on 4 vCPUs (Intel Xeon).", "Together these used 17 vCPU-minutes."]}}